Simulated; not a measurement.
{"formula": "La3RhC4", "space_group": "C2/m", "property": "electric field gradients and quadrupole couplings", "method": {"name": "r²SCAN", "program": "dft", "known_error": "In our tests on 74 crystals, 83 quadrupole couplings of various elements lay typically 10% from the measured ones, and within 25% four times in five, though small ones can be far off."}, "notes": ["The gradients are for atoms at rest. Vzz is the tensor's principal value of largest size. A coupling is the size of eQVzz/h, for the isotope's tabulated quadrupole moment Q (Stone, IAEA, INDC(NDS)-0833, 2021). A site's number counts its element's sites in the structure's order."], "caution": "Some of these results are doubtful; see the notes after them.", "values": {"sites": {"La1": {"Vzz_1e21_V_per_m2": 33.1, "asymmetry": 0.14, "Vzz_axis": "at 71° to its shortest bond (to C)", "isotope": "139La", "quadrupole_coupling_size_MHz": 165, "highest_NQR_line_MHz": 35.3}, "La2": {"Vzz_1e21_V_per_m2": 8.32, "asymmetry": 0.8, "Vzz_axis": "at 43° to its shortest bond (to C)", "isotope": "139La", "quadrupole_coupling_size_MHz": 41.4, "highest_NQR_line_MHz": 8.26}, "Rh": {"Vzz_1e21_V_per_m2": -19.8, "asymmetry": 0.24}, "C1": {"Vzz_1e21_V_per_m2": -4.23, "asymmetry": 0.13}, "C2": {"Vzz_1e21_V_per_m2": -4.22, "asymmetry": 0.02}}}, "structure": {"cell": {"a": 17.048, "b": 3.857, "c": 4.387, "beta": 98.36}, "sites": [["La", "2a", 0, 0, 0], ["La", "4i", 0.1762, 0, 0.7182], ["Rh", "2d", 0, 0.5, 0.5], ["C", "4i", 0.3292, 0, 0.7734], ["C", "4i", 0.3982, 0, 0.6698]], "relaxed_in": "r²SCAN", "starting_structure": "a guess, made by putting other elements into a known structure and scaling its cell"}, "ground_state": {"method": "r²SCAN", "program": "dft", "energy_above_hull_meV_per_atom": 34, "magnetic_order": "none"}, "notes_on_the_results": {"notes": ["At Rh, C1 and C2, a coarser mesh of k-points may change the gradient by up to a quarter, or by 0.04 × 10²¹ V/m² where it is small.", "Where the asymmetry is near 1, Vzz's sign and axis say little.", "The remaining notes are on the crystal's structure and ground state.", "The crystal's relaxation began in space group P-1 with 8 atoms in the primitive cell, and ended within 0.03 Å of the higher symmetry of space group C2/m."]}, "run_times": {"this_property": ["r²SCAN single point with electric field gradients, 2 runs (8 atoms): 16 s (1,512 k-points) and 35 s (2,816 k-points) on 16 vCPUs (AMD EPYC)."]}}